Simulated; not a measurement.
{"formula": "C5H5ClCuN2O3", "space_group": "C2/c", "property": "phonon spectrum", "method": {"name": "harmonic phonons by finite displacements in r²SCAN+rVV10", "program": "The DFT code for the forces and phonopy 4.13 for the interpolation, with our own scripts for the force constants and sums", "known_error": "In our tests of r²SCAN on magnetic insulators, mostly with a U, the highest optical frequency at Γ, without any longitudinal shift, was typically 1% from the measured one and at worst 35% (17 crystals), and the entropy, which lacks the spins' part, up to 22% too low (4)."}, "notes": ["The force constants are from frozen waves at 6 distinct wavevectors, on a superlattice that is at least 12 Å across.", "The LO–TO splitting is from Born charges and ε∞ found by perturbation theory with PBEsol+U, on the crystal as relaxed in PBEsol+U, with a U of 7 eV on Cu, so the longitudinal modes and the highest frequency are less sure than the rest.", "The optical frequencies at Γ are without the shift of the longitudinal modes.", "The sums over the modes are given whether or not the crystal survives to each temperature, and leave out anharmonicity, thermal expansion and the spins' part.", "An instability between the calculated wavevectors could be missed, as could a weak one to a uniform strain.", "The Debye temperature is that of a Debye spectrum with the same mean frequency, and can lie far from the usual one, which rests on the sound waves.", "Wavevectors q are in the reciprocal axes of the conventional cell.", "The remaining notes are on the crystal's structure and ground state.", "r²SCAN binds monovalent Cu in oxides too weakly against divalent Cu and the metal, by about 0.1 eV for each Cu atom in our test against measurement. So it makes Cu₂O unstable against CuO and Cu, though the real one is stable. r²SCAN binds monovalent Cu in halides too weakly against divalent Cu and the metal, by 0.3 to 0.5 eV for each Cu atom in our tests against measurement. So it makes the real CuCl, CuBr and CuI unstable, and halides with less Cu too stable.", "Without a U, the gap in r²SCAN+rVV10 of a compound with moments on an open d shell can be several times too narrow.", "r²SCAN+rVV10 can choose the wrong magnetic order, or give one to a crystal that really has none."], "caution": "Some of these results are doubtful; see the notes after them.", "structure": {"cell": {"a": 17.973, "b": 6.124, "c": 13.295, "beta": 104.48}, "sites": [["Cu", "8f", 0.1168, 0.0653, 0.1432], ["C", "8f", 0.0838, 0.2027, 0.9203], ["C", "8f", 0.0896, 0.1714, 0.8193], ["C", "8f", 0.1373, 0.1355, 0.4642], ["C", "8f", 0.1395, 0.1718, 0.3619], ["C", "8f", 0.1691, 0.2921, 0.5509], ["O", "8f", 0.1624, 0.2289, 0.64], ["O", "8f", 0.2002, 0.4622, 0.5327], ["O", "8f", 0.2321, 0.2052, 0.1719], ["N", "8f", 0.1087, 0.0494, 0.9919], ["N", "8f", 0.1165, 0.0166, 0.2907], ["H", "8f", 0.0598, 0.35, 0.9444], ["H", "8f", 0.0738, 0.299, 0.7611], ["H", "8f", 0.1609, 0.3241, 0.3385], ["H", "8f", 0.227, 0.3404, 0.131], ["H", "8f", 0.2333, 0.2683, 0.76], ["Cl", "8f", 0.0377, 0.3508, 0.1321]], "relaxed_in": "r²SCAN+rVV10", "starting_structure": "a measured one from the Crystallography Open Database"}, "values": {"has_imaginary_modes": null, "highest_frequency_cm-1": 3556, "optical_frequencies_at_gamma_cm-1": [38, 46, 52, 59, 64, 68, 77, 83, 83, 91, 92, 96, 98, 101, 105, 113, 114, 119, 122, 131, 135, 135, 135, 137, 140, 141, 143, 156, 162, 165, 172, 184, 184, 188, 189, 198, 199, 206, 207, 208, 208, 211, 213, 215, 218, 228, 233, 234, 241, 254, 256, 256, 258, 262, 265, 292, 295, 300, 302, 303, 306, 315, 325, 328, 332, 335, 336, 346, 347, 410, 413, 416, 416, 465, 466, 470, 470, 493, 495, 499, 506, 563, 564, 567, 569, 576, 577, 611, 617, 669, 674, 679, 687, 693, 699, 699, 699, 728, 730, 730, 731, 741, 742, 752, 764, 795, 796, 798, 801, 821, 822, 828, 833, 873, 879, 879, 881, 898, 900, 905, 906, 966, 967, 967, 968, 1019, 1019, 1023, 1024, 1068, 1068, 1068, 1068, 1088, 1088, 1089, 1090, 1185, 1186, 1187, 1187, 1205, 1205, 1210, 1211, 1275, 1278, 1278, 1278, 1300, 1300, 1302, 1302, 1367, 1368, 1369, 1380, 1445, 1447, 1448, 1449, 1491, 1491, 1491, 1492, 1562, 1562, 1563, 1564, 1602, 1605, 1621, 1626, 1627, 1628, 1633, 1636, 1663, 1668, 1669, 1677, 3150, 3150, 3152, 3152, 3184, 3184, 3184, 3184, 3195, 3195, 3196, 3196, 3378, 3379, 3381, 3386, 3512, 3512, 3529, 3537], "highest_longitudinal_frequency_at_gamma_cm-1": 3556, "frequencies_at_zone_boundary_cm-1": {"q = (1, 0, 0)": [19, 25, 31, 40, 49, 52, 56, 57, 69, 71, 81, 82, 92, 93, 93, 99, 99, 111, 112, 118, 120, 127, 128, 130, 132, 138, 140, 141, 142, 145, 157, 160, 169, 172, 176, 181, 186, 189, 192, 202, 204, 209, 209, 213, 213, 216, 219, 223, 230, 231, 234, 238, 253, 256, 257, 258, 262, 266, 292, 296, 300, 300, 305, 306, 317, 326, 331, 334, 334, 337, 346, 347, 412, 413, 414, 418, 466, 466, 469, 470, 493, 495, 504, 507, 563, 565, 567, 569, 575, 577, 613, 616, 670, 674, 688, 689, 696, 699, 699, 700, 727, 730, 731, 731, 741, 746, 752, 763, 794, 797, 797, 802, 822, 825, 830, 833, 873, 878, 879, 882, 898, 900, 905, 906, 966, 967, 968, 968, 1019, 1019, 1023, 1024, 1068, 1068, 1068, 1068, 1088, 1089, 1090, 1090, 1185, 1186, 1186, 1188, 1205, 1205, 1211, 1211, 1276, 1277, 1277, 1279, 1299, 1300, 1302, 1303, 1366, 1370, 1371, 1377, 1445, 1446, 1448, 1449, 1491, 1491, 1492, 1492, 1562, 1562, 1563, 1564, 1602, 1605, 1621, 1626, 1626, 1629, 1637, 1637, 1662, 1668, 1670, 1678, 3150, 3150, 3152, 3152, 3184, 3184, 3184, 3184, 3195, 3195, 3196, 3196, 3378, 3379, 3381, 3385, 3512, 3512, 3533, 3540], "q = (0, 0, 1/2)": [22, 22, 35, 35, 54, 54, 75, 75, 85, 85, 91, 91, 97, 97, 100, 100, 102, 102, 111, 111, 122, 122, 127, 127, 127, 127, 138, 138, 145, 145, 147, 147, 173, 173, 176, 176, 178, 178, 190, 190, 202, 202, 202, 202, 213, 213, 217, 217, 239, 239, 244, 244, 253, 253, 260, 260, 282, 282, 291, 291, 300, 300, 303, 303, 323, 323, 325, 325, 340, 340, 343, 343, 412, 412, 416, 416, 466, 466, 469, 469, 496, 496, 500, 500, 566, 566, 566, 566, 576, 576, 615, 615, 672, 672, 684, 684, 697, 697, 699, 699, 728, 728, 732, 732, 741, 741, 759, 759, 794, 794, 801, 801, 822, 822, 830, 830, 876, 876, 880, 880, 899, 899, 905, 905, 967, 967, 968, 968, 1019, 1019, 1024, 1024, 1068, 1068, 1068, 1068, 1088, 1088, 1090, 1090, 1186, 1186, 1187, 1187, 1208, 1208, 1209, 1209, 1277, 1277, 1278, 1278, 1300, 1300, 1303, 1303, 1369, 1369, 1382, 1382, 1447, 1447, 1448, 1448, 1491, 1491, 1492, 1492, 1562, 1562, 1563, 1563, 1604, 1604, 1624, 1624, 1627, 1627, 1635, 1635, 1664, 1664, 1675, 1675, 3150, 3150, 3152, 3152, 3184, 3184, 3184, 3184, 3195, 3195, 3196, 3196, 3379, 3379, 3384, 3384, 3512, 3512, 3540, 3540], "q = (1, 0, 1/2)": [34, 34, 46, 46, 51, 51, 67, 67, 79, 79, 93, 93, 98, 98, 100, 100, 107, 107, 112, 112, 117, 117, 125, 125, 129, 129, 141, 141, 143, 143, 146, 146, 173, 173, 178, 178, 182, 182, 191, 191, 198, 198, 205, 205, 212, 212, 218, 218, 239, 239, 243, 243, 253, 253, 260, 260, 281, 281, 290, 290, 300, 300, 302, 302, 322, 322, 328, 328, 341, 341, 343, 343, 412, 412, 417, 417, 466, 466, 470, 470, 498, 498, 501, 501, 566, 566, 566, 566, 576, 576, 615, 615, 673, 673, 688, 688, 697, 697, 699, 699, 729, 729, 732, 732, 740, 740, 759, 759, 795, 795, 800, 800, 822, 822, 832, 832, 876, 876, 880, 880, 899, 899, 905, 905, 967, 967, 968, 968, 1019, 1019, 1024, 1024, 1068, 1068, 1068, 1068, 1089, 1089, 1090, 1090, 1186, 1186, 1187, 1187, 1208, 1208, 1208, 1208, 1276, 1276, 1279, 1279, 1300, 1300, 1302, 1302, 1369, 1369, 1375, 1375, 1447, 1447, 1448, 1448, 1491, 1491, 1492, 1492, 1562, 1562, 1563, 1563, 1604, 1604, 1625, 1625, 1626, 1626, 1636, 1636, 1664, 1664, 1676, 1676, 3150, 3150, 3152, 3152, 3184, 3184, 3184, 3184, 3195, 3195, 3196, 3196, 3378, 3378, 3384, 3384, 3512, 3512, 3534, 3534], "q = (1/2, 1/2, 1/2)": [38, 46, 52, 59, 61, 66, 72, 72, 76, 77, 80, 83, 87, 92, 101, 101, 105, 109, 111, 113, 114, 115, 120, 123, 124, 130, 131, 136, 138, 145, 148, 151, 164, 168, 168, 173, 185, 186, 191, 193, 199, 202, 203, 206, 214, 215, 216, 218, 237, 239, 240, 243, 251, 253, 253, 255, 280, 282, 283, 284, 300, 303, 307, 307, 322, 326, 327, 330, 342, 343, 346, 346, 408, 410, 412, 414, 467, 467, 468, 468, 497, 497, 500, 500, 564, 565, 566, 566, 594, 594, 599, 599, 675, 676, 684, 685, 696, 697, 697, 698, 731, 732, 732, 733, 746, 747, 753, 753, 799, 800, 802, 803, 825, 826, 826, 827, 878, 878, 878, 879, 899, 900, 907, 907, 964, 964, 965, 965, 1018, 1018, 1022, 1022, 1067, 1067, 1068, 1068, 1089, 1089, 1090, 1090, 1184, 1184, 1185, 1185, 1208, 1209, 1210, 1210, 1276, 1277, 1278, 1279, 1298, 1298, 1302, 1302, 1367, 1367, 1368, 1368, 1448, 1448, 1450, 1450, 1491, 1491, 1492, 1492, 1563, 1563, 1563, 1563, 1617, 1618, 1623, 1623, 1629, 1630, 1631, 1632, 1668, 1669, 1675, 1677, 3150, 3150, 3152, 3152, 3184, 3184, 3184, 3184, 3195, 3195, 3196, 3196, 3383, 3384, 3390, 3391, 3520, 3520, 3520, 3520], "q = (1/2, 1/2, 0)": [38, 40, 48, 50, 50, 66, 68, 72, 72, 74, 76, 79, 81, 84, 90, 92, 99, 102, 108, 110, 118, 119, 119, 122, 127, 127, 136, 144, 145, 146, 154, 156, 159, 165, 183, 184, 189, 192, 196, 198, 203, 207, 211, 212, 218, 218, 220, 222, 228, 232, 232, 242, 246, 248, 253, 254, 260, 262, 292, 293, 302, 303, 307, 308, 318, 322, 332, 335, 340, 341, 348, 349, 408, 409, 414, 414, 466, 467, 468, 469, 493, 496, 501, 504, 563, 563, 567, 567, 594, 594, 598, 598, 673, 673, 686, 686, 693, 694, 700, 701, 730, 731, 734, 734, 746, 746, 753, 753, 799, 799, 803, 804, 824, 824, 828, 828, 877, 877, 879, 880, 899, 900, 907, 907, 964, 964, 965, 965, 1018, 1018, 1022, 1022, 1066, 1067, 1068, 1069, 1088, 1089, 1091, 1091, 1184, 1184, 1185, 1185, 1206, 1208, 1211, 1212, 1276, 1277, 1279, 1280, 1298, 1298, 1300, 1304, 1366, 1367, 1368, 1368, 1447, 1449, 1449, 1451, 1491, 1491, 1492, 1492, 1562, 1562, 1564, 1564, 1617, 1617, 1624, 1624, 1628, 1628, 1632, 1632, 1667, 1667, 1678, 1681, 3150, 3150, 3152, 3152, 3184, 3184, 3184, 3184, 3195, 3195, 3195, 3196, 3383, 3383, 3390, 3392, 3519, 3520, 3521, 3521]}, "dispersion_cm-1": {"(ζ, 0, 0)": {"ζ = 0": [0, 0, 0, 38, 46, 52, 59, 64, 68, 77, 83, 83, 91, 92, 98, 101, 101, "…", 3381, 3386, 3512, 3512, 3537, 3544], "ζ = 1/2*": [13, 15, 30, 40, 40, 47, 61, 64, 69, 76, 77, 87, 91, 92, 94, "…", 3381, 3385, 3512, 3512, 3535, 3542], "ζ = 1": [19, 25, 31, 40, 49, 52, 56, 57, 69, 71, 81, 82, 92, 93, 93, "…", 3381, 3385, 3512, 3512, 3533, 3539]}, "(0, ζ, 0)": {"ζ = 0": [0, 0, 0, 38, 46, 52, 59, 64, 68, 77, 83, 84, 91, 92, 96, 98, 104, "…", 3381, 3407, 3512, 3512, 3529, 3537], "ζ = 1/2*": [39, 42, 45, 48, 54, 65, 68, 70, 71, 75, 76, 80, 80, 88, 89, "…", 3392, 3519, 3520, 3520, 3521], "ζ = 1": [19, 25, 31, 40, 49, 52, 56, 57, 69, 71, 81, 82, 92, 93, 93, "…", 3381, 3385, 3512, 3512, 3533, 3539]}, "(0, 0, ζ)": {"ζ = 0": [0, 0, 0, 38, 46, 52, 59, 64, 68, 77, 83, 83, 91, 93, 96, 98, 101, "…", 3381, 3386, 3512, 3512, 3537, 3547], "ζ = 1/4*": [11, 14, 36, 50, 50, 54, 61, 68, 69, 76, 82, 89, 90, 93, 95, "…", 3385, 3512, 3512, 3537, 3545], "ζ = 1/2": [22, 22, 35, 35, 54, 54, 75, 75, 85, 85, 91, 91, 97, 97, 100, 100, 102, 102, 111, 111, 122, 122, 127, 127, 127, 127, 138, 138, 145, 145, "…", 3196, 3196, 3379, 3379, 3384, 3384, 3512, 3512, 3540, 3540]}}, "density_of_states": {"bin_width_cm-1": 200, "percent_of_modes": [20, 15, 9, 10, 9, 8, 8, 6, 6, 0, 0, 0, 0, 0, 0, 6, 2, 2]}, "mean_frequency_cm-1": 950, "mean_frequency_by_element_cm-1": {"Cu": 200, "C": 897, "O": 460, "N": 760, "H": 1683, "Cl": 155}, "debye_temperature_of_the_mean_frequency_K": 1823, "widest_gap_cm-1": 1466, "branch_groups": [{"branches": 72, "range_cm-1": [0, 349], "kinetic_energy_percent": {"O": 33, "C": 20, "Cl": 17, "Cu": 16}}, {"branches": 4, "range_cm-1": [407, 418], "kinetic_energy_percent": {"C": 66, "H": 25}}, {"branches": 4, "range_cm-1": [465, 473], "kinetic_energy_percent": {"O": 49, "C": 37}}, {"branches": 4, "range_cm-1": [493, 507], "kinetic_energy_percent": {"N": 62, "C": 30}}, {"branches": 4, "range_cm-1": [563, 569], "kinetic_energy_percent": {"O": 51, "C": 27, "N": 14}}, {"branches": 4, "range_cm-1": [575, 617], "kinetic_energy_percent": {"H": 91}}, {"branches": 8, "range_cm-1": [669, 701], "kinetic_energy_percent": {"H": 44, "N": 26, "C": 25}}, {"branches": 8, "range_cm-1": [727, 764], "kinetic_energy_percent": {"C": 52, "N": 18, "O": 17, "H": 13}}, {"branches": 4, "range_cm-1": [794, 804], "kinetic_energy_percent": {"C": 62, "H": 23, "N": 10}}, {"branches": 4, "range_cm-1": [821, 833], "kinetic_energy_percent": {"H": 81, "C": 12}}, {"branches": 4, "range_cm-1": [873, 882], "kinetic_energy_percent": {"O": 41, "C": 34, "H": 13, "N": 12}}, {"branches": 4, "range_cm-1": [898, 907], "kinetic_energy_percent": {"H": 74, "C": 24}}, {"branches": 4, "range_cm-1": [964, 968], "kinetic_energy_percent": {"H": 72, "C": 28}}, {"branches": 4, "range_cm-1": [1018, 1024], "kinetic_energy_percent": {"H": 71, "C": 28}}, {"branches": 4, "range_cm-1": [1066, 1069], "kinetic_energy_percent": {"C": 48, "N": 42}}, {"branches": 4, "range_cm-1": [1088, 1091], "kinetic_energy_percent": {"H": 38, "C": 35, "N": 27}}, {"branches": 4, "range_cm-1": [1184, 1188], "kinetic_energy_percent": {"H": 54, "C": 41}}, {"branches": 4, "range_cm-1": [1205, 1212], "kinetic_energy_percent": {"C": 47, "H": 26, "O": 18}}, {"branches": 4, "range_cm-1": [1275, 1280], "kinetic_energy_percent": {"C": 52, "N": 45}}, {"branches": 4, "range_cm-1": [1298, 1304], "kinetic_energy_percent": {"H": 68, "C": 21, "N": 11}}, {"branches": 4, "range_cm-1": [1366, 1385], "kinetic_energy_percent": {"C": 55, "O": 26, "H": 15}}, {"branches": 4, "range_cm-1": [1445, 1451], "kinetic_energy_percent": {"C": 54, "H": 30, "N": 13}}, {"branches": 4, "range_cm-1": [1491, 1492], "kinetic_energy_percent": {"C": 50, "H": 38, "N": 11}}, {"branches": 4, "range_cm-1": [1562, 1564], "kinetic_energy_percent": {"C": 51, "N": 45}}, {"branches": 8, "range_cm-1": [1602, 1637], "kinetic_energy_percent": {"H": 45, "C": 45}}, {"branches": 4, "range_cm-1": [1662, 1683], "kinetic_energy_percent": {"C": 60, "O": 24, "H": 15}}, {"branches": 4, "range_cm-1": [3149, 3153], "kinetic_energy_percent": {"H": 91}}, {"branches": 4, "range_cm-1": [3184, 3185], "kinetic_energy_percent": {"H": 91}}, {"branches": 4, "range_cm-1": [3195, 3196], "kinetic_energy_percent": {"H": 91}}, {"branches": 4, "range_cm-1": [3378, 3407], "kinetic_energy_percent": {"H": 95}}, {"branches": 4, "range_cm-1": [3512, 3556], "kinetic_energy_percent": {"H": 93}}], "zero_point_energy_meV_per_atom": 176.7, "vibrational_free_energy_meV_per_atom": {"50 K": 176, "100 K": 175, "200 K": 168, "298 K": 157, "600 K": 100, "1000 K": -17}, "vibrational_entropy_J_per_K_mol_atoms": {"50 K": 1.4, "100 K": 4.0, "200 K": 8.9, "298 K": 13.0, "600 K": 23.1, "1000 K": 32.7}, "isochoric_heat_capacity_J_per_K_mol_atoms": {"50 K": 2.4, "100 K": 5.3, "200 K": 8.9, "298 K": 11.6, "600 K": 17.2, "1000 K": 20.5}, "isochoric_specific_heat_at_298_K_J_per_g_K": 0.824, "mean_on_site_force_constant_N_per_m": {"Cu": 202, "C": 823, "O": 466, "N": 665, "H": 243, "Cl": 67}, "rms_displacement_along_one_axis_at_298_K_Å": null, "rms_displacement_along_one_axis_at_0_K_Å": null, "rms_displacement_by_axis_at_298_K_Å": null}, "ground_state": {"method": "r²SCAN+rVV10", "program": "dft", "energy_above_hull_meV_per_atom": 198, "magnetic_order": "antiferromagnetic", "kind_of_order_is_decided_in_this_method": false}, "notes_on_the_results": {"notes": ["No mode is imaginary at the wavevectors that were calculated. Between them the interpolation dips to 8i cm⁻¹ in a few modes, which is probably its own error.", "The mode of 19 cm⁻¹ at the zone-boundary point q = (1, 0, 0) is within the calculation's noise of zero, and so might be imaginary.", "The zone's boundary is listed only where a wave doubles the cell. The softest mode there has 27% of its kinetic energy on Cu, 26% on C, 18% on O, 15% on Cl and 12% on N, and moves the atoms mostly along b.", "The displacements are unsettled and may be far off, and the sums at 50 to 200 K are less sure than the rest, since they rest on the longest waves, which the interpolation makes too soft.", "The forces are those of its calculated antiferromagnetic order at 0 K.", "The dispersion's lines are in the reciprocal axes of the conventional cell, and run from Γ up to the wave that doubles the primitive cell. A point with * is interpolated, which is least sure for the lowest branches, and can make a real mode imaginary. At ζ = 0 the longitudinal modes have their shift for that direction. Here the interpolation may well make the lowest modes too soft. Only the lowest and the highest modes are listed, and … stands for the rest.", "The remaining notes are on the crystal's structure and ground state.", "Its volume ends 6% smaller than in the measured structure from which it began. The calculation leaves out thermal and zero-point expansion.", "The magnetic order is undecided, since the lowest states are too close to rank with confidence.", "The gap depends on the order: in r²SCAN+rVV10 and on the same k-points, another state, with a net moment of 0.5 μB per formula unit, has a gap that is 0.06 eV narrower."]}, "run_times": {"this_property": ["r²SCAN+rVV10 single point, 460 runs (spin-polarised): from 42 s (68 atoms, 48 k-points) to 8.6 min (136 atoms, 24 k-points) on 16 vCPUs, summing to 20 h.", "PBEsol+U single point, 2 runs (68 atoms, 16 k-points, spin-polarised): 13 to 15 s each on 16 vCPUs (AMD EPYC).", "PBEsol+U search for the lowest filling of the orbitals (68 atoms, 9 k-points, spin-polarised, light settings): 26 s on 16 vCPUs (AMD EPYC).", "PBEsol+U relaxation, 2 runs (68 atoms, spin-polarised): 40 s (60 k-points, 2 steps) and 64 s (16 k-points, 10 steps) on 16 vCPUs (AMD EPYC).", "PBEsol+U single point with band energies, 2 runs (68 atoms, 60 k-points, spin-polarised): 49 s (bands at 29 k-points) and 71 s (bands at 51 k-points) on 16 vCPUs (AMD EPYC).", "PBEsol+U DFPT permittivity and Born charges with their ground state (68 atoms, 24 k-points, further k-points of its own for the field's response, spin-polarised): 3.2 min on 16 vCPUs (AMD EPYC).", "phonopy, phonon spectrum and thermal properties from given force constants (68 atoms): 44 s on 4 vCPUs (AMD EPYC).", "phonopy, phonon density of states from given force constants (68 atoms): 13 s on 4 vCPUs (AMD EPYC).", "phonopy, phonon dispersion from given force constants (68 atoms): 3 s on 4 vCPUs (AMD EPYC).", "Together these used 320 vCPU-hours."]}}